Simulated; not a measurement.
{"formula": "Pd5Pt4In4", "space_group": "I4/m", "property": "plasma frequency and Fermi velocity", "method": {"name": "r²SCAN", "program": "The DFT code and BoltzTraP2 26.3.1", "known_error": "In our tests on 28 metals, its plasma frequencies missed the measured ones by 13% in the median and were mostly too high, most of all in the magnets Fe and FeSn, at 1.7 and 2.6 times the measured."}, "notes": ["BoltzTraP2 interpolated the bands from 2639 irreducible k-points. The sums over the Fermi surface are at 300 K, without spin–orbit coupling. The plasma frequency is Drude's, unscreened. All electrons are taken to have one mean free path λ, which isn't calculated. Correlations that make electrons heavier are left out."], "values": {"plasma_frequency_eV": 4.69, "rms_fermi_velocity_1e5_m_per_s": 5.87, "resistivity_times_mean_free_path_1e-16_ohm_m2": 14.8, "lowest_plasma_frequency_eV": 4.13, "highest_plasma_frequency_eV": 4.95, "resistivity_times_mean_free_path_along_best_axis_1e-16_ohm_m2": 14.3, "resistivity_times_mean_free_path_along_worst_axis_1e-16_ohm_m2": 16.1}, "structure": {"cell": {"a": 10.198, "c": 4.109}, "sites": [["Pd", "2a", 0, 0, 0], ["Pd", "8h", 0.3083, 0.4423, 0], ["Pt", "8h", 0.0864, 0.6096, 0], ["In", "8h", 0.1333, 0.2303, 0]], "relaxed_in": "r²SCAN", "starting_structure": "a calculated one from the Alexandria database"}, "ground_state": {"method": "r²SCAN", "program": "dft", "energy_above_hull_meV_per_atom": 49, "magnetic_order": "none"}, "notes_on_the_results": {"notes": ["The plasma frequency is 4.95 eV in the ab plane and 4.13 along c, with a root mean square of 4.69. On their own k-mesh, these sums have 0.40 states per eV and atom at the Fermi level.", "The resistivity times λ is 14.3 × 10⁻¹⁶ Ω m² in the ab plane and 16.1 along c, with a harmonic mean of 14.8."]}, "run_times": {"this_property": ["r²SCAN single point with band energies, 12 runs (13 atoms, 320 k-points): from 10 s (bands at 56 k-points) to 74 s (bands at 538 k-points) on 16 vCPUs, summing to 6.0 min.", "BoltzTraP2, band interpolation and Boltzmann transport, 5 runs (13 atoms): from 6 s (6 bands, 56 irreducible k-points) to 51 s (7 bands, 2,639 irreducible k-points) on 4 vCPUs (AMD EPYC), summing to 86 s.", "Together these used 1.7 vCPU-hours."]}}